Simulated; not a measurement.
{"formula": "CaMg8Ni4", "space_group": "I4/mmm", "property": "Bader charges", "method": {"name": "r²SCAN, with Bader's analysis of the density", "program": "our DFT code", "known_error": "In our tests on over 100 crystals, our DFT code's and VASP's mean charges of an element differed by 0.01 e in the median, and by about 0.3 e at most, in perchlorates, where our DFT code's match a calculation with all the electrons."}, "notes": ["A Bader charge is not an oxidation state: in a salt it's usually smaller, and in an alloy it also counts how the atoms share the space.", "Our own script averages the atoms' charges, and gives any maximum of the density on a bond between two like atoms of a non-metal or metalloid to those atoms.", "Electrons between the atoms, as in an electride, count as an atom's unless the density has a maximum there."], "values": {"mean_charges_e": {"Ca": 1.28, "Mg": 1.29, "Ni": -2.91}, "mean_basin_volumes_Å3": {"Ca": 14.9, "Mg": 8.5, "Ni": 36.5}}, "structure": {"cell": {"a": 9.221, "c": 5.389}, "sites": [["Ca", "2a", 0, 0, 0], ["Mg", "8i", 0.3347, 0, 0], ["Mg", "8j", 0.2766, 0.5, 0], ["Ni", "8f", 0.25, 0.25, 0.25]], "relaxed_in": "r²SCAN", "starting_structure": "a calculated one from the Alexandria database"}, "ground_state": {"method": "r²SCAN", "program": "our DFT code", "energy_above_hull_meV_per_atom": 57, "magnetic_order": "none"}, "run_times": {"this_property": ["Our DFT code, r²SCAN single point with Bader charges (13 atoms, 384 k-points): 20 s on 4 vCPUs (AMD EPYC)."]}}